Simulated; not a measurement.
{"formula": "AlSiP3", "space_group": "Pnma", "property": "electronic permittivity and Born charges", "method": {"name": "HSE06 perturbation theory, with the ions held, on the structure from r²SCAN", "program": "dft", "known_error": "In our tests of HSE06 on 19 crystals without moments, the electronic permittivity was typically 2% from the measured one, and at worst 35% too low."}, "notes": ["The indices and the reflectance, at normal incidence, hold well below the gap and above the vibrations, and the polarisability is by Clausius and Mossotti's relation. A single permittivity is a mean over directions, and the single index and the reflectance follow from the mean electronic permittivity. The principal indices are listed lowest first, and the birefringence is their spread.", "Tensors have x along a and y in the plane of a and b, and a Born tensor is that of the atom at its site's listed position, with a row for each direction of the field. An element's sites are numbered in the structure's order.", "The structure's stability wasn't tested in HSE06."], "caution": "Some of these results are doubtful; see the notes after them.", "structure": {"cell": {"a": 5.886, "b": 9.886, "c": 6.114}, "sites": [["Al", "4a", 0, 0, 0], ["Si", "4c", 0.0001, 0.25, 0.4378], ["P", "4c", 0.1136, 0.25, 0.0878], ["P", "8d", 0.1101, 0.0588, 0.6068]], "relaxed_in": "r²SCAN", "starting_structure": "a measured one from the Crystallography Open Database"}, "values": {"electronic_permittivity": 11.4, "refractive_index": 3.38, "principal_refractive_indices": [3.316, 3.371, 3.441], "birefringence": 0.125, "reflectance_below_the_gap": 0.295, "electronic_polarisability_Å3_per_formula_unit": 16.5, "electronic_permittivity_tensor": [[11.4, 0, 0], [0, 11.8, 0], [0, 0, 11.0]], "born_charges_e": [{"site": "Al", "mean": 3.34, "tensor": [[3.13, 0.5, 0.42], [0.54, 3.47, 0.1], [-0.26, 0.19, 3.42]]}, {"site": "Si", "mean": 2.19, "tensor": [[1.92, 0, -0.33], [0, 2.9, 0], [0.22, 0, 1.73]]}, {"site": "P1", "mean": -2.28, "tensor": [[-2.13, 0, 0.19], [0, -2.97, 0], [0.27, 0, -1.74]]}, {"site": "P2", "mean": -1.62, "tensor": [[-1.46, 0.21, 0.32], [0.09, -1.7, 0.4], [0.13, 0.49, -1.71]]}]}, "ground_state": {"method": "r²SCAN", "program": "dft", "energy_above_hull_meV_per_atom": 12, "magnetic_order": "none"}, "notes_on_the_results": {"notes": ["Where the gap without exact exchange is narrow or closed, as it is here, HSE06's electronic permittivity can be far off.", "The remaining notes are on the crystal's structure and ground state.", "At its size, the gap in r²SCAN is typically 20 to 40% too narrow, by our tests, and can be under half the real one."]}, "run_times": {"this_property": ["HSE06 single point (20 atoms, 18 k-points): 13 s on 16 vCPUs (AMD EPYC).", "HSE06 DFPT permittivity and Born charges with their ground state (20 atoms, 18 k-points, 384-point k-mesh for the field's response in a reduced basis, 2×2×2 k-mesh for the exact exchange in that response): 38 min on 32 vCPUs (AMD EPYC).", "Together these used 20 vCPU-hours."]}}